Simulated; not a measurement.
{"formula": "Rb2TlMg2Br7", "space_group": "I4/mmm", "property": "relaxed structure and formation energy", "method": {"name": "r²SCAN+rVV10", "program": "our DFT code"}, "notes": ["A learned potential took the relaxation's first steps, and DFT finished it. No distortion of lower symmetry was looked for, except any that an order of spins or orbitals brings, so the crystal may be unstable against one.", "The values with spin–orbit coupling rest on a further run, with no atom moved. All the others leave it out. In our tests on six compounds, our DFT code and VASP differed by 0.01 eV per atom on average in the coupling's effect on the formation energy.", "The hull is built from a list of measured and predicted phases of these elements, in the same method. Most of those were relaxed by a learned potential and then loosely by DFT, which in a few left the potential's cell as it was.", "Without spin–orbit coupling, which lowers free atoms of Tl, Pb, Bi and Po, the cohesive energy is too high.", "A label such as Br1 counts that element's sites, in the structure's order.", "The formation energy is relative to bcc Rb, hcp Tl, hcp Mg and solid Br₂.", "Our list of phases has no other structure of this formula, so none was compared.", "Without spin–orbit coupling, the gap in r²SCAN+rVV10 of a halide of Tl or Pb is typically about 10% too narrow.", "With spin–orbit coupling a gap in r²SCAN+rVV10 is usually too narrow, so it needn't be nearer the real one than the gap without."], "values": {"formation_energy_eV_per_atom": -1.672, "energy_above_hull_meV_per_atom": 27, "cohesive_energy_eV_per_atom": 3.17, "band_gap_eV": 4.13, "gap_is_direct": false, "least_direct_gap_eV": 4.6, "density_g_per_cm3": 4.34, "volume_Å3_per_atom": 31.37, "magnetic_order": "none", "formation_energy_with_spin_orbit_eV_per_atom": -1.652, "band_gap_with_spin_orbit_eV": 3.96, "least_direct_gap_with_spin_orbit_eV": 4.01, "dimensions_of_bonding": 3, "is_polar": false, "nearest_neighbours_Å": {"Mg–Br": 2.62, "Rb–Br": 3.38, "Tl–Br": 3.66}, "neighbours": {"Rb": "9 Br (1 at 3.38, 4 at 3.54 and 4 at 3.74 Å)", "Tl": "12 Br (8 at 3.66 and 4 at 3.72 Å) [TlBr₁₂ cuboctahedron]", "Mg": "6 Br (1 at 2.62, 4 at 2.63 and 1 at 2.69 Å) [MgBr₆ octahedron, angles 87 to 93°]", "Br1": "2 Mg at 2.69 Å (180° apart) and 4 Tl at 3.72 Å", "Br2": "1 Mg at 2.62 Å and 5 Rb (1 at 3.38 and 4 at 3.74 Å)", "Br3": "2 Mg at 2.63 Å (174° apart), 2 Rb at 3.54 Å and 2 Tl at 3.66 Å"}, "lowest_mixture_of_other_formulas": [{"formula": "RbMgBr3", "space_group": "P6_3/mmc", "share_of_atoms": 0.833, "formation_energy_eV_per_atom": -1.848, "structure_is_by_analogy": true}, {"formula": "TlBr", "space_group": "Pm-3m", "share_of_atoms": 0.167, "formation_energy_eV_per_atom": -0.954, "structure_is_from": "the Materials Project"}], "energy_above_that_mixture_meV_per_atom": 27}, "structure": {"cell": {"a": 5.26, "c": 27.212}, "sites": [["Rb", "4e", 0, 0, 0.1806], ["Tl", "2a", 0, 0, 0], ["Mg", "4e", 0, 0, 0.4012], ["Br", "2b", 0, 0, 0.5], ["Br", "4e", 0, 0, 0.305], ["Br", "8g", 0, 0.5, 0.0935]], "relaxed_in": "r²SCAN+rVV10", "before_relaxation": {"source": "a calculated one from the Alexandria database", "space_group": "I4/mmm", "cell": {"a": 5.378, "c": 27.695}, "sites": [["Rb", "4e", 0, 0, 0.1806], ["Tl", "2a", 0, 0, 0], ["Mg", "4e", 0, 0, 0.4016], ["Br", "2b", 0, 0, 0.5], ["Br", "4e", 0, 0, 0.3064], ["Br", "8g", 0, 0.5, 0.0936]]}}, "notes_on_the_results": {"notes": ["Through its 12 Br, Tl shares faces with 4 Tl and 8 Mg, and corners with 4 Tl. Through its 6 Br, Mg shares faces with 4 Tl, and corners with 5 Mg (Mg–Br–Mg 174 to 180°). That count leaves out Rb.", "No moments survive from a start with parallel spins.", "The band gap is indirect, from the zone-boundary point k = (0.5, 0, 0.5) to Γ. The least direct gap lies at Γ. Here k is in the reciprocal axes of the conventional cell."], "on_the_method": {"known_error": "On compounds with a large volume per atom in our tests, it missed measured formation enthalpies by 0.06 eV per atom and volumes by 1.7% on average. Its competing phases and elements may have used any of our builds. Put on one zero, their energies agreed within 0.13 meV per atom in nine of ten, but about one magnetic run in fifty ended in another state."}}, "run_times": {"relaxation_and_ground_state": ["The learned potential PET-MAD, first guess at the structure, which DFT may not use (12 atoms): 10 s on 4 vCPUs (AMD EPYC).", "Our DFT code, r²SCAN+rVV10 single point, 2 runs (12 atoms, 25 k-points): 8 s and 18 s (spin-polarised) on 4 vCPUs (Intel Xeon).", "Our DFT code, r²SCAN+rVV10 relaxation (12 atoms, 25 k-points, 6 steps): 21 s on 4 vCPUs (Intel Xeon).", "Our DFT code, r²SCAN+rVV10 relaxation (12 atoms, 100 k-points, 2 steps): 8 s on 16 vCPUs (Intel Xeon).", "Our DFT code, r²SCAN+rVV10 single point with band energies, 2 runs (12 atoms, 25 k-points): 15 s (bands at 21 k-points) and 17 s (bands at 30 k-points) on 4 vCPUs (Intel Xeon).", "Our DFT code, r²SCAN+rVV10+SOC single point with band energies, 2 runs (12 atoms, 25 k-points): 10 s (bands at 8 k-points) and 15 s (with a search for the band edges over many further k-points) on 16 vCPUs (Intel Xeon).", "Together these used 15 vCPU-minutes."]}}